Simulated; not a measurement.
{"formula": "MgSnAsP", "space_group": "I2_12_12_1", "property": "band gap under pressure", "method": {"name": "r²SCAN+rVV10, from cells of slightly less and more volume with the shape and atoms relaxed, at 0 K", "program": "dft", "known_error": "In our tests of r²SCAN on nine mostly stiff crystals without moments, the gap's dE/d ln V was on average 1.0 eV from the measured one and its dE/dP 7 meV per GPa, though a soft crystal's error per GPa can be many times that."}, "notes": ["The slopes leave out spin–orbit coupling, which can change them.", "The remaining notes are on the crystal's structure and ground state.", "The gap in r²SCAN+rVV10 is typically 20 to 30% too narrow, by our tests."], "values": {"gap_slope_with_pressure_meV_per_GPa": 85.3, "gap_slope_with_log_volume_eV": -5.06, "least_direct_gap_slope_with_log_volume_eV": -5.06, "hydrostatic_bulk_modulus_GPa": 59.3}, "structure": {"cell": {"a": 5.931, "b": 6.012, "c": 11.677}, "sites": [["Mg", "4c", 0, 0.25, 0.1169], ["Sn", "4c", 0, 0.25, 0.6236], ["As", "4a", 0.7562, 0, 0.25], ["P", "4b", 0.25, 0.9916, 0]], "relaxed_in": "r²SCAN+rVV10", "starting_structure": "a calculated one from the Open Quantum Materials Database"}, "ground_state": {"method": "r²SCAN+rVV10", "program": "dft", "energy_above_hull_meV_per_atom": 3, "band_gap_eV": 1.39, "band_gap_with_spin_orbit_eV": 1.35, "magnetic_order": "none"}, "notes_on_the_results": {"notes": ["With 2% less and more volume (steps of 0.02 in ln V), and the shape and atoms relaxed, the pressure changes by +1.24 and −1.14 GPa, which is a bulk modulus of 59.3 GPa. Each 1% of volume changes a by 0.36%, b by 0.30% and c by 0.34%.", "The r²SCAN+rVV10 gap changes by +102 meV when squeezed and by −101 meV when stretched, so dE/d ln V is −5.06 eV and dE/dP is 85.3 meV per GPa.", "The gap stays direct, so the least direct gap has nearly the same slope."]}, "run_times": {"this_property": ["r²SCAN+rVV10 relaxation in a fixed cell, 6 runs (8 atoms, 200 k-points): from 22 s (1 step) to 59 s (4 steps) on 16 vCPUs (AMD EPYC), summing to 4.3 min.", "r²SCAN+rVV10 single point with band energies, 3 runs (8 atoms, 48 k-points, bands at 35 k-points): 14 to 28 s each on 4 vCPUs, summing to 56 s.", "Together these used 73 vCPU-minutes."]}}